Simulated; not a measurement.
{"formula": "Li5SbO5", "space_group": "C2/m", "property": "electronic permittivity and Born charges", "method": {"name": "HSE06 perturbation theory, with the ions held, on the structure from r²SCAN", "program": "dft", "known_error": "In our tests of HSE06 on 19 crystals without moments, the electronic permittivity was typically 2% from the measured one, and at worst 35% too low."}, "notes": ["The indices and the reflectance, at normal incidence, hold well below the gap and above the vibrations, and the polarisability is by Clausius and Mossotti's relation. A single permittivity is a mean over directions, and the single index and the reflectance follow from the mean electronic permittivity. The principal indices are listed lowest first, and the birefringence is their spread.", "Tensors have x along a and y in the plane of a and b, and a Born tensor is that of the atom at its site's listed position, with a row for each direction of the field. An element's sites are numbered in the structure's order.", "The structure's stability wasn't tested in HSE06.", "The values leave out spin–orbit coupling.", "The remaining notes are on the crystal's structure and ground state.", "The gap in r²SCAN is typically 20 to 30% too narrow, by our tests."], "structure": {"cell": {"a": 9.676, "b": 4.006, "c": 5.794, "beta": 108.88}, "sites": [["Li", "2a", 0, 0, 0], ["Li", "4i", 0.2867, 0, 0.1555], ["Li", "4i", 0.3108, 0, 0.6401], ["Sb", "2c", 0, 0, 0.5], ["O", "2d", 0, 0.5, 0.5], ["O", "4i", 0.1446, 0, 0.3264], ["O", "4i", 0.1571, 0, 0.8174]], "relaxed_in": "r²SCAN", "starting_structure": "a measured one from the Crystallography Open Database"}, "values": {"electronic_permittivity": 2.96, "refractive_index": 1.72, "principal_refractive_indices": [1.704, 1.718, 1.738], "birefringence": 0.034, "reflectance_below_the_gap": 0.07, "electronic_polarisability_Å3_per_formula_unit": 10.0, "electronic_permittivity_tensor": [[2.95, 0, 0.01], [0, 3.02, 0], [0.01, 0, 2.91]], "born_charges_e": [{"site": "Li1", "mean": 1.02, "tensor": [[1.01, 0, -0.15], [0, 0.68, 0], [-0.13, 0, 1.37]]}, {"site": "Li2", "mean": 1.09, "tensor": [[1.02, 0, 0.07], [0, 1.03, 0], [0.07, 0, 1.22]]}, {"site": "Li3", "mean": 0.99, "tensor": [[1.15, 0, -0.01], [0, 1.07, 0], [-0.05, 0, 0.76]]}, {"site": "Sb", "mean": 4.47, "tensor": [[4.23, 0, 0.12], [0, 5.35, 0], [0.11, 0, 3.83]]}, {"site": "O1", "mean": -2.17, "tensor": [[-1.56, 0, -0.09], [0, -3.74, 0], [-0.07, 0, -1.2]]}, {"site": "O2", "mean": -1.84, "tensor": [[-2.23, 0, 0.29], [0, -1.61, 0], [0.29, 0, -1.69]]}, {"site": "O3", "mean": -1.9, "tensor": [[-1.78, 0, -0.28], [0, -1.63, 0], [-0.26, 0, -2.28]]}]}, "ground_state": {"method": "r²SCAN", "program": "dft", "energy_above_hull_meV_per_atom": 0, "magnetic_order": "none"}, "run_times": {"this_property": ["HSE06 single point (11 atoms, 30 k-points): 7 s on 16 vCPUs (AMD EPYC).", "HSE06 DFPT permittivity and Born charges with their ground state (11 atoms, 30 k-points, further k-points of its own for the field's response): 21 s on 16 vCPUs (AMD EPYC).", "Together these used 7.5 vCPU-minutes."]}}